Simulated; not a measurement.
{"formula": "Sc4TiN4", "space_group": "I4/m", "property": "plasma frequency and Fermi velocity", "method": {"name": "r²SCAN", "program": "The DFT code and BoltzTraP2 26.3.1", "known_error": "In our tests on 28 metals, its plasma frequencies missed the measured ones by 13% in the median and were mostly too high, most of all in the magnets Fe and FeSn, at 1.7 and 2.6 times the measured."}, "notes": ["BoltzTraP2 interpolated the bands from 282 irreducible k-points. The sums over the Fermi surface are at 300 K, without spin–orbit coupling. The plasma frequency is Drude's, unscreened. All electrons are taken to have one mean free path λ, which isn't calculated. Correlations that make electrons heavier are left out."], "structure": {"cell": {"a": 7.015, "c": 4.5}, "sites": [["Sc", "8h", 0.1901, 0.3911, 0], ["Ti", "2a", 0, 0, 0], ["N", "8h", 0.0957, 0.7103, 0]], "relaxed_in": "r²SCAN", "starting_structure": "a calculated one from the Alexandria database"}, "values": {"plasma_frequency_eV": 3.07, "rms_fermi_velocity_1e5_m_per_s": 3.8, "resistivity_times_mean_free_path_1e-16_ohm_m2": 22.3, "lowest_plasma_frequency_eV": 2.28, "highest_plasma_frequency_eV": 3.4, "resistivity_times_mean_free_path_along_best_axis_1e-16_ohm_m2": 20.1, "resistivity_times_mean_free_path_along_worst_axis_1e-16_ohm_m2": 28.3}, "ground_state": {"method": "r²SCAN", "program": "dft", "energy_above_hull_meV_per_atom": 69, "magnetic_order": "none"}, "notes_on_the_results": {"notes": ["The plasma frequency is 3.40 eV in the ab plane and 2.28 along c, with a root mean square of 3.07.", "The resistivity times λ is 20.1 × 10⁻¹⁶ Ω m² in the ab plane and 28.3 along c, with a harmonic mean of 22.3."]}, "run_times": {"this_property": ["r²SCAN single point with band energies (9 atoms, 384 k-points, bands at 112 k-points): 14 s on 4 vCPUs (AMD EPYC).", "r²SCAN single point with band energies, 2 runs (9 atoms, 384 k-points): 6 s (bands at 282 k-points) and 10 s (bands at 320 k-points) on 16 vCPUs.", "BoltzTraP2, band interpolation and Boltzmann transport, 2 runs (9 atoms, 4 bands): 5 s (112 irreducible k-points) and 5 s (282 irreducible k-points) on 4 vCPUs (AMD EPYC).", "Together these used 5.9 vCPU-minutes."]}}